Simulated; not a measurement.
{"formula": "Y3FeGa3Sn2", "space_group": "P-62m", "property": "plasma frequency and Fermi velocity", "method": {"name": "r²SCAN", "program": "The DFT code and BoltzTraP2 26.3.1", "known_error": "In our tests on 28 metals, its plasma frequencies missed the measured ones by 13% in the median and were mostly too high, most of all in the magnets Fe and FeSn, at 1.7 and 2.6 times the measured."}, "notes": ["BoltzTraP2 interpolated the bands from 250 irreducible k-points. The sums over the Fermi surface are at 300 K, without spin–orbit coupling, averaged over magnetic domains. The plasma frequency is Drude's, unscreened. All electrons are taken to have one mean free path λ, which isn't calculated. Correlations that make electrons heavier are left out.", "These are the figures of the magnetic order that is given, and can change much with that order.", "The remaining notes are on the crystal's structure and ground state.", "r²SCAN puts the magnetic metals Cr, Fe and Co too low in energy beside many of their compounds, so one that has been made can seem unstable, most of all where that element is among its competing phases.", "r²SCAN can give a metal moments that are too large, or that the real one lacks, and can choose the wrong order."], "caution": "Some of these results are doubtful; see the notes after them.", "values": {"plasma_frequency_eV": 1.36, "rms_fermi_velocity_1e5_m_per_s": 2.3, "resistivity_times_mean_free_path_1e-16_ohm_m2": 67.1, "lowest_plasma_frequency_eV": 1.27, "highest_plasma_frequency_eV": 1.52, "resistivity_times_mean_free_path_along_best_axis_1e-16_ohm_m2": 50.2, "resistivity_times_mean_free_path_along_worst_axis_1e-16_ohm_m2": 80.6}, "structure": {"cell": {"a": 7.282, "c": 4.258}, "sites": [["Y", "3f", 0.3831, 0, 0], ["Fe", "1a", 0, 0, 0], ["Ga", "3g", 0.7827, 0, 0.5], ["Sn", "2d", "1/3", "2/3", 0.5]], "relaxed_in": "r²SCAN", "starting_structure": "a calculated one from the Alexandria database"}, "ground_state": {"method": "r²SCAN", "program": "dft", "energy_above_hull_meV_per_atom": 127, "magnetic_order": "antiferromagnetic"}, "notes_on_the_results": {"notes": ["The plasma frequency is 1.27 eV in the ab plane and 1.52 along c, with a root mean square of 1.36. On their own k-mesh, these sums have 0.29 states per eV and atom at the Fermi level.", "The resistivity times λ is 80.6 × 10⁻¹⁶ Ω m² in the ab plane and 50.2 along c, with a harmonic mean of 67.1.", "In this method it has few carriers, whose number rests on a slight overlap of the bands, so these figures are only rough.", "The remaining notes are on the crystal's structure and ground state.", "In its magnetic order, a distortion shifts atoms by up to 0.02 Å, which is averaged out in the structure that is given."]}, "run_times": {"this_property": ["r²SCAN single point with band energies, 5 runs (18 atoms, 240 k-points, spin-polarised): from 46 s (bands at 48 k-points) to 7.5 min (bands at 320 k-points) on 16 vCPUs, summing to 22 min.", "BoltzTraP2, band interpolation and Boltzmann transport, 3 runs (18 atoms, 14 bands): from 3 s (48 irreducible k-points) to 4 s (102 irreducible k-points) on 4 vCPUs (AMD EPYC), summing to 10 s.", "Together these used 6.0 vCPU-hours."]}}